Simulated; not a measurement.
{"material": "amorphous Si₀.₇Al₀.₃O₁.₈₅ on GaAs", "family": "amorphous insulators on silicon, germanium and other cubic channels", "design": {"channel": "GaAs", "host": "Si", "guest": "Al", "share": 0.3, "nitrogen": 0}, "what": "one periodic stack of amorphous Si₀.₇Al₀.₃O₁.₈₅ and GaAs(001), with two interfaces", "formula": "Al16Ga48As40O110Si37", "method": "A stack is periodic, with two abrupt interfaces on GaAs(001), and has no native oxide, interlayer, hydrogen or fixed charge. Both of the channel's faces end in Ga. The insulator has just enough extra anions to take the electrons of the faces' cut bonds. The insulator was melted and quenched between the faces by the learned potential PET-MAD, with every mass set to 25 u, under restraints that keep the channel whole, its back bonds free of anions, the anions apart and the film unpolarised. Then r²SCAN relaxed it for up to about eight steps at one k-point, with the channel's inner planes held, and lined up the two sides by the potentials at their atoms. The insulator's edges are medians over 6 cells of the glass alone, which PET-MAD quenched and r²SCAN relaxed. They are from PBE0 with 1/ε∞ of exact exchange, in one snapshot of PET-MAD's zero-point and 300 K vibrations. The channel's edges are HSE06's at r²SCAN's lattice, with the valence edge raised as spin–orbit coupling raises r²SCAN's. The code is our DFT code, but for the channel's lattice and spin–orbit shift and the glass's ε∞, which are VASP's.", "check_against_measurements": {"summary": "This method failed its check, against internal photoemission from one group on 12 channels and photoemission from seven groups on silicon. Between channels, a change in the insulator's conduction edge over the channel's valence edge was 0.68 eV off (root mean square), where 0.5 was allowed and predicting no change gives 0.70. A change of insulator was 0.69 eV off for electrons, against 0.64, and 0.87 for holes, against 0.92. Without silica, both were about twice as far off as predicting no change. Against internal photoemission, the conduction edges of insulators other than silica lay 0.5 eV too low on silicon, on average, and 0.5 eV too high on germanium. Barriers for holes were 0.7 eV too high on average, and Al₂O₃'s and HfO₂'s on silicon 0.9 to 2.3 eV too high. Nine of the alloy channels weren't compared, SiGe among them. The channel's gap, which the barrier for electrons subtracts, is unchecked, as are the density, the permittivity and the bonds.", "properties": {}}, "caveats": ["The potential feels no long-range field, and it sets where the ions near the interface end up, and so the interface's dipole. Melting eight pairs again in r²SCAN moved their mean barriers by up to 0.7 eV, and the standard errors leave that out.", "A stack has a gap if r²SCAN gives it over 0.3 eV at its one k-point. The others are averaged in, and the mean is unsound if they are the majority.", "By our own rule, a cell is partly crystallised if its cations' strongest Bragg peak is over half a perfect crystal's. Glassy ones have 0.15 to 0.4 of it, and some lie between.", "The hybrid's gaps of these glasses can miss those of real films by about 2 eV either way. Silica's is 9.9 eV against a measured 8.9 (Afanas'ev and Stesmans, 2000)."], "this_stack": {"electron_barrier_ev": 3.887, "hole_barrier_ev": 3.818, "r2scan_gap_at_one_k_point_ev": 1.805}, "mean_of_all_stacks": {"electron_barrier_ev": 3.763, "hole_barrier_ev": 3.944, "percent_with_a_gap": 90.0}, "partly_crystallised": false, "strongest_bragg_peak_of_the_cations": 0.161, "mean_atom_of_the_channel_faces": {"bonds_to_insulator_anions": 1.875, "bonds_to_insulator_cations": 0.25, "bonds_along_the_face": 0.0, "share_with_under_four_bonds": 0.188}, "largest_force_left_ev_angstrom": 0.059, "quench_ps": 13.8, "structure_from_learned_potential": {"lattice_angstrom": [[11.336, 0.0, 0.0], [0.0, 11.336, 0.0], [0.0, 0.0, 33.84]], "sites_fractional": [["Ga", 0.9836, 0.9883, 0.4101], ["Ga", 0.2415, 0.2509, 0.4223], ["Ga", 0.0209, 0.5491, 0.4148], ["Ga", 0.2737, 0.7553, 0.4161], ["Ga", 0.4803, 0.9954, 0.4222], ["Ga", 0.7894, 0.2597, 0.4211], ["Ga", 0.5416, 0.5367, 0.4037], ["Ga", 0.7392, 0.7835, 0.425], ["As", 0.1267, 0.3865, 0.38], ["As", 0.3641, 0.1268, 0.3794], ["As", 0.1355, 0.876, 0.3761], ["As", 0.3797, 0.6274, 0.3711], ["As", 0.6395, 0.3679, 0.379], ["As", 0.8803, 0.1324, 0.3721], ["As", 0.6253, 0.8967, 0.3768], ["As", 0.8656, 0.6443, 0.3788], ["Ga", 0.0085, 0.2576, 0.3344], ["Ga", 0.2496, 0.0039, 0.334], ["Ga", 0.0019, 0.7524, 0.3356], ["Ga", 0.2507, 0.4984, 0.3338], ["Ga", 0.4994, 0.2509, 0.3371], ["Ga", 0.753, 0.006, 0.3332], ["Ga", 0.5097, 0.761, 0.3342], ["Ga", 0.7567, 0.5036, 0.3359], ["As", 0.125, 0.125, 0.2931], ["As", 0.375, 0.375, 0.2931], ["As", 0.125, 0.625, 0.2931], ["As", 0.375, 0.875, 0.2931], ["As", 0.625, 0.125, 0.2931], ["As", 0.875, 0.375, 0.2931], ["As", 0.625, 0.625, 0.2931], ["As", 0.875, 0.875, 0.2931], ["Ga", 0.0, 0.0, 0.2513], ["Ga", 0.25, 0.25, 0.2513], ["Ga", 0.0, 0.5, 0.2513], ["Ga", 0.25, 0.75, 0.2513], ["Ga", 0.5, 0.0, 0.2513], ["Ga", 0.75, 0.25, 0.2513], ["Ga", 0.5, 0.5, 0.2513], ["Ga", 0.75, 0.75, 0.2513], ["As", 0.125, 0.375, 0.2094], ["As", 0.375, 0.125, 0.2094], ["As", 0.125, 0.875, 0.2094], ["As", 0.375, 0.625, 0.2094], ["As", 0.625, 0.375, 0.2094], ["As", 0.875, 0.125, 0.2094], ["As", 0.625, 0.875, 0.2094], ["As", 0.875, 0.625, 0.2094], ["Ga", 0.0, 0.25, 0.1675], ["Ga", 0.25, 0.0, 0.1675], ["Ga", 0.0, 0.75, 0.1675], ["Ga", 0.25, 0.5, 0.1675], ["Ga", 0.5, 0.25, 0.1675], ["Ga", 0.75, 0.0, 0.1675], ["Ga", 0.5, 0.75, 0.1675], ["Ga", 0.75, 0.5, 0.1675], ["As", 0.125, 0.125, 0.1256], ["As", 0.375, 0.375, 0.1256], ["As", 0.125, 0.625, 0.1256], ["As", 0.375, 0.875, 0.1256], ["As", 0.625, 0.125, 0.1256], ["As", 0.875, 0.375, 0.1256], ["As", 0.625, 0.625, 0.1256], ["As", 0.875, 0.875, 0.1256], ["Ga", 0.0006, 0.0009, 0.0858], ["Ga", 0.2504, 0.2525, 0.083], ["Ga", 0.0009, 0.4968, 0.0814], ["Ga", 0.254, 0.747, 0.0834], ["Ga", 0.499, 0.999, 0.0834], ["Ga", 0.7475, 0.2547, 0.084], ["Ga", 0.4986, 0.5025, 0.0833], ["Ga", 0.7509, 0.745, 0.0825], ["As", 0.1392, 0.3852, 0.0392], ["As", 0.3801, 0.1284, 0.0412], ["As", 0.1165, 0.8671, 0.0457], ["As", 0.3805, 0.6269, 0.0395], ["As", 0.6225, 0.3772, 0.0414], ["As", 0.8786, 0.1328, 0.0437], ["As", 0.618, 0.8678, 0.0412], ["As", 0.8699, 0.6167, 0.038], ["Ga", 0.0251, 0.239, 0.0046], ["Ga", 0.2337, 0.0059, 0.0107], ["Ga", 0.9731, 0.7688, 0.0006], ["Ga", 0.2826, 0.5012, 0.9904], ["Ga", 0.4812, 0.2797, 0.9987], ["Ga", 0.7776, 0.9726, 0.0126], ["Ga", 0.5177, 0.7283, 0.994], ["Ga", 0.7227, 0.5101, 0.9954], ["O", 0.4599, 0.721, 0.551], ["Si", 0.7415, 0.7654, 0.5944], ["O", 0.0745, 0.8364, 0.5672], ["O", 0.8128, 0.254, 0.6087], ["Al", 0.9192, 0.2367, 0.847], ["Si", 0.2431, 0.94, 0.8076], ["O", 0.2377, 0.9498, 0.9536], ["O", 0.4439, 0.8592, 0.7347], ["Al", 0.8254, 0.3103, 0.9304], ["O", 0.6035, 0.2897, 0.4992], ["O", 0.6488, 0.0525, 0.5169], ["O", 0.9992, 0.0003, 0.9291], ["O", 0.5654, 0.2079, 0.9598], ["O", 0.582, 0.5255, 0.8832], ["Si", 0.9262, 0.4129, 0.4835], ["O", 0.2167, 0.3242, 0.5518], ["O", 0.5949, 0.164, 0.8846], ["Si", 0.7193, 0.3743, 0.6949], ["O", 0.5282, 0.2649, 0.8206], ["O", 0.641, 0.8314, 0.472], ["O", 0.8669, 0.8772, 0.9857], ["O", 0.2013, 0.6777, 0.5232], ["Si", 0.677, 0.299, 0.6085], ["Si", 0.1149, 0.639, 0.9301], ["Si", 0.0019, 0.8052, 0.6067], ["O", 0.8044, 0.6527, 0.7684], ["Si", 0.1614, 0.8186, 0.5311], ["O", 0.223, 0.4727, 0.4921], ["Si", 0.184, 0.2173, 0.8183], ["O", 0.7064, 0.4893, 0.722], ["O", 0.0764, 0.8358, 0.4921], ["Al", 0.3917, 0.8581, 0.5731], ["O", 0.1691, 0.3372, 0.9291], ["O", 0.3767, 0.3806, 0.9789], ["O", 0.0631, 0.735, 0.9595], ["O", 0.345, 0.8542, 0.8889], ["Si", 0.5426, 0.7694, 0.7114], ["O", 0.6818, 0.7923, 0.5486], ["O", 0.9772, 0.9212, 0.6307], ["O", 0.1651, 0.835, 0.8272], ["O", 0.3799, 0.1199, 0.6208], ["O", 0.4146, 0.4686, 0.8104], ["O", 0.2345, 0.9174, 0.76], ["Si", 0.7214, 0.8359, 0.8833], ["O", 0.428, 0.8212, 0.9631], ["Si", 0.9963, 0.4447, 0.708], ["O", 0.0333, 0.3393, 0.5036], ["O", 0.2309, 0.2481, 0.4745], ["O", 0.7933, 0.0205, 0.6756], ["O", 0.202, 0.0722, 0.8182], ["O", 0.8482, 0.96, 0.7761], ["O", 0.1228, 0.1144, 0.9829], ["O", 0.9585, 0.3293, 0.9631], ["Si", 0.1039, 0.2493, 0.6743], ["O", 0.3923, 0.9286, 0.8132], ["O", 0.293, 0.2681, 0.7904], ["Al", 0.4525, 0.825, 0.8526], ["O", 0.4562, 0.2436, 0.6807], ["O", 0.7786, 0.942, 0.9103], ["O", 0.7526, 0.4485, 0.9424], ["Al", 0.7043, 0.9129, 0.5128], ["O", 0.9879, 0.1598, 0.6684], ["O", 0.9448, 0.3336, 0.8916], ["O", 0.8911, 0.8567, 0.4386], ["O", 0.9741, 0.5144, 0.7488], ["O", 0.6657, 0.3726, 0.651], ["O", 0.6505, 0.3894, 0.5744], ["Si", 0.1774, 0.3427, 0.5062], ["Si", 0.7368, 0.9501, 0.8051], ["O", 0.6094, 0.657, 0.4302], ["O", 0.2259, 0.2858, 0.8581], ["Al", 0.6737, 0.5816, 0.9181], ["O", 0.1603, 0.5034, 0.601], ["O", 0.7658, 0.2786, 0.8443], ["O", 0.6527, 0.8476, 0.6979], ["O", 0.0806, 0.33, 0.7139], ["Si", 0.5119, 0.0694, 0.6126], ["Si", 0.1199, 0.6983, 0.839], ["O", 0.9972, 0.6573, 0.8165], ["O", 0.8706, 0.375, 0.6867], ["O", 0.4044, 0.6464, 0.4782], ["Si", 0.5225, 0.227, 0.7229], ["O", 0.3324, 0.7994, 0.6157], ["Si", 0.6456, 0.2007, 0.8411], ["Al", 0.542, 0.5482, 0.8359], ["Si", 0.9565, 0.9115, 0.4805], ["O", 0.7115, 0.8696, 0.6233], ["O", 0.3094, 0.6868, 0.7574], ["O", 0.0004, 0.7524, 0.748], ["O", 0.1891, 0.1193, 0.9064], ["O", 0.1107, 0.698, 0.8865], ["O", 0.261, 0.8128, 0.6908], ["O", 0.0074, 0.0323, 0.4611], ["O", 0.4463, 0.03, 0.9288], ["Al", 0.3548, 0.6115, 0.5257], ["O", 0.5008, 0.1033, 0.7455], ["O", 0.2677, 0.6084, 0.6575], ["O", 0.6414, 0.5229, 0.7985], ["Si", 0.5017, 0.1598, 0.9205], ["Al", 0.9462, 0.0084, 0.6712], ["O", 0.4965, 0.9663, 0.5804], ["O", 0.608, 0.5627, 0.5223], ["O", 0.2143, 0.6017, 0.8267], ["Si", 0.2995, 0.8122, 0.7362], ["Si", 0.6218, 0.1545, 0.4845], ["O", 0.2329, 0.1966, 0.6737], ["O", 0.5635, 0.0152, 0.6541], ["O", 0.0251, 0.5248, 0.9266], ["Si", 0.2501, 0.2482, 0.9023], ["O", 0.9122, 0.0944, 0.8659], ["O", 0.9933, 0.5433, 0.472], ["Si", 0.3512, 0.2313, 0.6486], ["O", 0.818, 0.1585, 0.934], ["Al", 0.9559, 0.8965, 0.7486], ["O", 0.4665, 0.7189, 0.6749], ["Al", 0.1391, 0.597, 0.4833], ["Si", 0.6832, 0.9438, 0.6635], ["Si", 0.0363, 0.3858, 0.9254], ["O", 0.3283, 0.3472, 0.6214], ["O", 0.8122, 0.4279, 0.5092], ["O", 0.5942, 0.1828, 0.6032], ["O", 0.3879, 0.2437, 0.9106], ["O", 0.2838, 0.8851, 0.5368], ["Si", 0.6843, 0.5812, 0.7586], ["O", 0.6202, 0.8965, 0.7841], ["Si", 0.9467, 0.6424, 0.7714], ["Al", 0.5105, 0.7427, 0.461], ["O", 0.0493, 0.5311, 0.6749], ["Al", 0.6654, 0.4108, 0.5248], ["O", 0.7361, 0.1528, 0.4547], ["O", 0.1549, 0.6515, 0.435], ["O", 0.5081, 0.1075, 0.4583], ["Al", 0.4953, 0.97, 0.7704], ["O", 0.6206, 0.6195, 0.9688], ["O", 0.3597, 0.5037, 0.5617], ["O", 0.0444, 0.246, 0.8153], ["Si", 0.5942, 0.6653, 0.5537], ["O", 0.5813, 0.854, 0.877], ["O", 0.7475, 0.7074, 0.9019], ["O", 0.4082, 0.846, 0.4368], ["O", 0.0752, 0.7048, 0.6293], ["O", 0.684, 0.0804, 0.8185], ["Al", 0.341, 0.6107, 0.8008], ["O", 0.2373, 0.5856, 0.9472], ["O", 0.8789, 0.7398, 0.5922], ["O", 0.7796, 0.8613, 0.84], ["Si", 0.8734, 0.0482, 0.9087], ["Si", 0.128, 0.0425, 0.94], ["O", 0.8973, 0.3687, 0.4384], ["O", 0.0202, 0.9716, 0.7127], ["Si", 0.3723, 0.9083, 0.9313], ["O", 0.4544, 0.6831, 0.8291], ["O", 0.6638, 0.2589, 0.7166], ["Si", 0.4245, 0.3297, 0.7945], ["O", 0.5829, 0.669, 0.7414], ["Si", 0.3325, 0.736, 0.6574], ["O", 0.4714, 0.3352, 0.7496], ["O", 0.8577, 0.9111, 0.5134], ["Si", 0.1364, 0.5818, 0.6403], ["Al", 0.9186, 0.2805, 0.6415], ["O", 0.6542, 0.65, 0.5975], ["Si", 0.2679, 0.4192, 0.5846], ["O", 0.0638, 0.3275, 0.6364]]}, "structure_after_r2scan": {"lattice_angstrom": [[11.336, 0.0, 0.0], [0.0, 11.336, 0.0], [0.0, 0.0, 33.84]], "sites_fractional": [["Ga", 0.9797, 0.9833, 0.4118], ["Ga", 0.2446, 0.2492, 0.4214], ["Ga", 0.0221, 0.5469, 0.4151], ["Ga", 0.2708, 0.7521, 0.4165], ["Ga", 0.4768, 0.9897, 0.4236], ["Ga", 0.7848, 0.2506, 0.4223], ["Ga", 0.5362, 0.5307, 0.4054], ["Ga", 0.7361, 0.7775, 0.426], ["As", 0.1259, 0.3843, 0.3804], ["As", 0.3654, 0.123, 0.3794], ["As", 0.1325, 0.8742, 0.3772], ["As", 0.3781, 0.625, 0.3715], ["As", 0.6382, 0.3649, 0.3801], ["As", 0.8793, 0.1278, 0.3729], ["As", 0.6236, 0.8937, 0.378], ["As", 0.865, 0.6405, 0.3796], ["Ga", 0.0065, 0.2549, 0.3348], ["Ga", 0.2476, 0.0015, 0.3344], ["Ga", 1.0, 0.7506, 0.3359], ["Ga", 0.2493, 0.4968, 0.3339], ["Ga", 0.4993, 0.2496, 0.3372], ["Ga", 0.7507, 0.0034, 0.3338], ["Ga", 0.5088, 0.7594, 0.3348], ["Ga", 0.7548, 0.5016, 0.3365], ["As", 0.125, 0.125, 0.2931], ["As", 0.375, 0.375, 0.2931], ["As", 0.125, 0.625, 0.2931], ["As", 0.375, 0.875, 0.2931], ["As", 0.625, 0.125, 0.2931], ["As", 0.875, 0.375, 0.2931], ["As", 0.625, 0.625, 0.2931], ["As", 0.875, 0.875, 0.2931], ["Ga", 0.0, 0.0, 0.2513], ["Ga", 0.25, 0.25, 0.2513], ["Ga", 0.0, 0.5, 0.2513], ["Ga", 0.25, 0.75, 0.2513], ["Ga", 0.5, 0.0, 0.2513], ["Ga", 0.75, 0.25, 0.2513], ["Ga", 0.5, 0.5, 0.2513], ["Ga", 0.75, 0.75, 0.2513], ["As", 0.125, 0.375, 0.2094], ["As", 0.375, 0.125, 0.2094], ["As", 0.125, 0.875, 0.2094], ["As", 0.375, 0.625, 0.2094], ["As", 0.625, 0.375, 0.2094], ["As", 0.875, 0.125, 0.2094], ["As", 0.625, 0.875, 0.2094], ["As", 0.875, 0.625, 0.2094], ["Ga", 0.0, 0.25, 0.1675], ["Ga", 0.25, 0.0, 0.1675], ["Ga", 0.0, 0.75, 0.1675], ["Ga", 0.25, 0.5, 0.1675], ["Ga", 0.5, 0.25, 0.1675], ["Ga", 0.75, 0.0, 0.1675], ["Ga", 0.5, 0.75, 0.1675], ["Ga", 0.75, 0.5, 0.1675], ["As", 0.125, 0.125, 0.1256], ["As", 0.375, 0.375, 0.1256], ["As", 0.125, 0.625, 0.1256], ["As", 0.375, 0.875, 0.1256], ["As", 0.625, 0.125, 0.1256], ["As", 0.875, 0.375, 0.1256], ["As", 0.625, 0.625, 0.1256], ["As", 0.875, 0.875, 0.1256], ["Ga", 0.0003, 1.0, 0.0856], ["Ga", 0.2495, 0.2525, 0.0832], ["Ga", 0.0001, 0.4969, 0.0815], ["Ga", 0.254, 0.7466, 0.0837], ["Ga", 0.4986, 0.9986, 0.0833], ["Ga", 0.748, 0.2535, 0.0846], ["Ga", 0.4975, 0.5022, 0.0834], ["Ga", 0.7496, 0.7459, 0.0824], ["As", 0.1375, 0.3839, 0.0389], ["As", 0.3768, 0.1271, 0.0413], ["As", 0.115, 0.8639, 0.0454], ["As", 0.3758, 0.6239, 0.04], ["As", 0.6197, 0.3721, 0.0426], ["As", 0.8763, 0.1304, 0.044], ["As", 0.6149, 0.8665, 0.0408], ["As", 0.8661, 0.6137, 0.0385], ["Ga", 0.0232, 0.2348, 0.0057], ["Ga", 0.2314, 0.0037, 0.0108], ["Ga", 0.9698, 0.7653, 0.0014], ["Ga", 0.277, 0.4974, 0.9903], ["Ga", 0.4771, 0.2773, 0.9995], ["Ga", 0.7722, 0.9746, 0.0117], ["Ga", 0.5143, 0.7234, 0.9951], ["Ga", 0.7179, 0.5042, 0.997], ["O", 0.4575, 0.7069, 0.5519], ["Si", 0.7396, 0.7533, 0.595], ["O", 0.0738, 0.8285, 0.5693], ["O", 0.8048, 0.2302, 0.6119], ["Al", 0.9083, 0.2221, 0.8482], ["Si", 0.2384, 0.9265, 0.8078], ["O", 0.2329, 0.9449, 0.9541], ["O", 0.44, 0.8422, 0.7359], ["Al", 0.8164, 0.2967, 0.9341], ["O", 0.6074, 0.2805, 0.4994], ["O", 0.6485, 0.0443, 0.5184], ["O", 0.9912, 0.9879, 0.9311], ["O", 0.5597, 0.1975, 0.9619], ["O", 0.5711, 0.5123, 0.8851], ["Si", 0.9274, 0.4035, 0.4841], ["O", 0.2199, 0.3115, 0.5517], ["O", 0.5878, 0.1643, 0.8868], ["Si", 0.7136, 0.3575, 0.6964], ["O", 0.5148, 0.2493, 0.8216], ["O", 0.6371, 0.8247, 0.4731], ["O", 0.862, 0.8727, 0.9881], ["O", 0.1994, 0.6688, 0.5246], ["Si", 0.6719, 0.2824, 0.6102], ["Si", 0.1045, 0.6294, 0.9298], ["Si", 0.0007, 0.7915, 0.6081], ["O", 0.7937, 0.6324, 0.7714], ["Si", 0.1596, 0.8093, 0.5328], ["O", 0.2271, 0.4688, 0.4945], ["Si", 0.1787, 0.2031, 0.819], ["O", 0.7, 0.4706, 0.7242], ["O", 0.0738, 0.8276, 0.4939], ["Al", 0.3899, 0.8424, 0.5743], ["O", 0.1582, 0.3279, 0.9279], ["O", 0.3832, 0.3872, 0.9795], ["O", 0.0528, 0.7238, 0.9596], ["O", 0.3368, 0.8426, 0.8902], ["Si", 0.5372, 0.7514, 0.7126], ["O", 0.6791, 0.7805, 0.5495], ["O", 0.979, 0.9028, 0.6351], ["O", 0.1592, 0.8214, 0.8266], ["O", 0.3742, 0.0986, 0.6237], ["O", 0.4035, 0.4537, 0.8109], ["O", 0.2327, 0.9059, 0.7602], ["Si", 0.7126, 0.8215, 0.8858], ["O", 0.4197, 0.8143, 0.965], ["Si", 0.9901, 0.4307, 0.7086], ["O", 0.0372, 0.3324, 0.5037], ["O", 0.2357, 0.2458, 0.4735], ["O", 0.7925, 0.9984, 0.6795], ["O", 0.1974, 0.0582, 0.819], ["O", 0.8394, 0.9532, 0.7801], ["O", 0.118, 0.1091, 0.9832], ["O", 0.952, 0.3224, 0.9644], ["Si", 0.0988, 0.2353, 0.6757], ["O", 0.387, 0.9131, 0.8144], ["O", 0.2822, 0.2549, 0.7891], ["Al", 0.444, 0.8094, 0.8541], ["O", 0.452, 0.2268, 0.6819], ["O", 0.7676, 0.9287, 0.9132], ["O", 0.7432, 0.4355, 0.9447], ["Al", 0.7016, 0.9034, 0.5141], ["O", 0.9845, 0.1437, 0.67], ["O", 0.9294, 0.3194, 0.8933], ["O", 0.8893, 0.85, 0.4398], ["O", 0.9684, 0.5036, 0.7488], ["O", 0.6599, 0.3581, 0.6524], ["O", 0.6542, 0.3732, 0.5757], ["Si", 0.181, 0.3358, 0.5065], ["Si", 0.726, 0.9349, 0.8078], ["O", 0.6069, 0.6529, 0.43], ["O", 0.2319, 0.2706, 0.8577], ["Al", 0.6639, 0.5678, 0.9198], ["O", 0.1595, 0.4847, 0.6021], ["O", 0.7568, 0.2609, 0.8407], ["O", 0.6481, 0.8277, 0.6987], ["O", 0.075, 0.3166, 0.7152], ["Si", 0.5078, 0.0532, 0.6147], ["Si", 0.1116, 0.6864, 0.8392], ["O", 0.9903, 0.6463, 0.8162], ["O", 0.8647, 0.359, 0.6882], ["O", 0.4052, 0.6361, 0.479], ["Si", 0.5178, 0.2101, 0.7241], ["O", 0.3297, 0.7822, 0.6165], ["Si", 0.6339, 0.1876, 0.8415], ["Al", 0.5299, 0.5322, 0.8376], ["Si", 0.9541, 0.9034, 0.482], ["O", 0.7105, 0.8561, 0.6245], ["O", 0.2997, 0.6739, 0.7587], ["O", 0.9798, 0.7429, 0.7478], ["O", 0.1743, 0.1104, 0.9058], ["O", 0.1, 0.6909, 0.8866], ["O", 0.2572, 0.7984, 0.6914], ["O", 0.0043, 0.0252, 0.4631], ["O", 0.4444, 0.0185, 0.9286], ["Al", 0.3511, 0.5945, 0.5256], ["O", 0.4964, 0.0867, 0.747], ["O", 0.2627, 0.5921, 0.659], ["O", 0.629, 0.5044, 0.8004], ["Si", 0.4949, 0.1513, 0.9225], ["Al", 0.9457, 0.9924, 0.6747], ["O", 0.4956, 0.9496, 0.5825], ["O", 0.6085, 0.549, 0.5239], ["O", 0.2052, 0.5871, 0.8284], ["Si", 0.295, 0.7984, 0.7368], ["Si", 0.6193, 0.1439, 0.4854], ["O", 0.2282, 0.1839, 0.6751], ["O", 0.5641, 0.0016, 0.6559], ["O", 0.0151, 0.515, 0.9253], ["Si", 0.2413, 0.2368, 0.9028], ["O", 0.8978, 0.0824, 0.8687], ["O", 0.9942, 0.5337, 0.472], ["Si", 0.3472, 0.2139, 0.6499], ["O", 0.811, 0.1442, 0.9385], ["Al", 0.9429, 0.8884, 0.7514], ["O", 0.4613, 0.7011, 0.6762], ["Al", 0.1382, 0.5901, 0.4841], ["Si", 0.6814, 0.9261, 0.6653], ["Si", 0.0249, 0.3762, 0.9252], ["O", 0.3277, 0.3288, 0.6219], ["O", 0.816, 0.4199, 0.5112], ["O", 0.5829, 0.1712, 0.6048], ["O", 0.3753, 0.2306, 0.9164], ["O", 0.2822, 0.8753, 0.5386], ["Si", 0.6744, 0.562, 0.7606], ["O", 0.615, 0.8766, 0.7852], ["Si", 0.9358, 0.6298, 0.7717], ["Al", 0.5073, 0.7363, 0.4614], ["O", 0.0439, 0.5155, 0.6752], ["Al", 0.6687, 0.3993, 0.5262], ["O", 0.7284, 0.1378, 0.4533], ["O", 0.1545, 0.6458, 0.4359], ["O", 0.5015, 0.0978, 0.4612], ["Al", 0.4912, 0.9533, 0.7719], ["O", 0.6146, 0.6108, 0.9706], ["O", 0.36, 0.4918, 0.5634], ["O", 0.0386, 0.2314, 0.8187], ["Si", 0.5916, 0.6524, 0.5547], ["O", 0.572, 0.8364, 0.8794], ["O", 0.7401, 0.6933, 0.9045], ["O", 0.4044, 0.8399, 0.4379], ["O", 0.072, 0.6863, 0.6287], ["O", 0.6618, 0.0595, 0.8221], ["Al", 0.3307, 0.5961, 0.8018], ["O", 0.2275, 0.5766, 0.9466], ["O", 0.8773, 0.7295, 0.5926], ["O", 0.7708, 0.8473, 0.8427], ["Si", 0.8633, 0.0346, 0.9116], ["Si", 0.1198, 0.0337, 0.9407], ["O", 0.8946, 0.3562, 0.44], ["O", 0.0161, 0.9654, 0.7179], ["Si", 0.3664, 0.8994, 0.932], ["O", 0.4436, 0.6674, 0.8308], ["O", 0.6595, 0.2409, 0.7178], ["Si", 0.4142, 0.3153, 0.7945], ["O", 0.5748, 0.6502, 0.7427], ["Si", 0.328, 0.7195, 0.6583], ["O", 0.4664, 0.3193, 0.7504], ["O", 0.8549, 0.9013, 0.5147], ["Si", 0.1329, 0.5645, 0.6409], ["Al", 0.9134, 0.2624, 0.6431], ["O", 0.653, 0.6378, 0.5984], ["Si", 0.2693, 0.4041, 0.5855], ["O", 0.057, 0.3122, 0.6378]]}, "definitions": "The barrier for holes is the channel's valence edge less the insulator's, and that for electrons is the insulator's conduction edge less the channel's. By our own rule, the glass's valence edge passes over one filled level for every 20 anions, which in oxides usually puts it 0.2 to 0.7 eV under the highest, and with nitrogen can put it further. Its conduction edge passes over up to as many empty levels that are spread over fewer than ten atoms.", "run_times": ["r²SCAN and HSE06 on the channel's crystal in our DFT code (8 atoms): 46 s on 16 vCPUs (Intel Xeon).", "melt, quench and vibrations of the glass with PET-MAD, 6 runs (114 atoms): 998 to 3,211 s each on 4 vCPUs (AMD EPYC, Intel Xeon).", "r²SCAN relaxation of the glass in our DFT code, 6 runs (114 atoms): 89 to 119 s each on 16 vCPUs (AMD EPYC).", "levels of the glass in our DFT code, once with HSE06 and twice with dielectric-dependent PBE0, 6 runs (114 atoms): 182 to 553 s each on 16 vCPUs (AMD EPYC).", "melt and quench of the insulator on the channel with PET-MAD, 10 runs (251 atoms): 594 to 1,567 s each on 16 vCPUs (AMD EPYC, Intel Xeon).", "r²SCAN relaxation of the stack in our DFT code, 10 runs (251 atoms): 137 to 491 s each on 16 vCPUs (AMD EPYC, Intel Xeon)."]}